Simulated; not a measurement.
{"formula": "Cu5Au6Zn", "space_group": "P2/m", "property": "plasma frequency and Fermi velocity", "method": {"name": "r²SCAN", "program": "The DFT code and BoltzTraP2 26.3.1", "known_error": "In our tests on 28 metals, its plasma frequencies missed the measured ones by 13% in the median and were mostly too high, most of all in the magnets Fe and FeSn, at 1.7 and 2.6 times the measured."}, "notes": ["BoltzTraP2 interpolated the bands from 14053 irreducible k-points. The sums over the Fermi surface are at 300 K, without spin–orbit coupling. The plasma frequency is Drude's, unscreened. All electrons are taken to have one mean free path λ, which isn't calculated. Correlations that make electrons heavier are left out."], "structure": {"cell": {"a": 4.552, "b": 5.783, "c": 6.766, "beta": 98}, "sites": [["Cu", "1a", 0, 0, 0], ["Cu", "2m", 0.3354, 0, 0.6664], ["Cu", "2n", 0.3364, 0.5, 0.664], ["Au", "2j", 0.5, 0.2488, 0], ["Au", "4o", 0.1648, 0.249, 0.3339], ["Zn", "1b", 0, 0.5, 0]], "relaxed_in": "r²SCAN", "starting_structure": "a calculated one from the Alexandria database"}, "values": {"plasma_frequency_eV": 8.34, "rms_fermi_velocity_1e5_m_per_s": 11.7, "resistivity_times_mean_free_path_1e-16_ohm_m2": 8.52, "lowest_plasma_frequency_eV": 8.03, "highest_plasma_frequency_eV": 8.58, "resistivity_times_mean_free_path_along_best_axis_1e-16_ohm_m2": 8.0, "resistivity_times_mean_free_path_along_worst_axis_1e-16_ohm_m2": 9.36}, "ground_state": {"method": "r²SCAN", "program": "dft", "energy_above_hull_meV_per_atom": 0, "magnetic_order": "none"}, "notes_on_the_results": {"notes": ["The plasma frequency is 8.58 eV along b, 8.40 at 23° from [10−1] and 8.03 along [101], with a root mean square of 8.34. On their own k-mesh, these sums have 0.28 states per eV and atom at the Fermi level.", "The resistivity times λ is 8.00 × 10⁻¹⁶ Ω m² along b, 8.32 at 15° from [10−1] and 9.36 at 7° from [101], with a harmonic mean of 8.52."]}, "run_times": {"this_property": ["r²SCAN single point with band energies, 41 runs (12 atoms, 270 k-points): from 18 s (bands at 126 k-points) to 43 s (bands at 747 k-points) on 16 vCPUs (AMD EPYC), summing to 21 min.", "BoltzTraP2, band interpolation and Boltzmann transport, 4 runs (12 atoms, 8 bands): from 15 s (344 irreducible k-points) to 32 s (2,399 irreducible k-points) on 4 vCPUs (Intel Xeon), summing to 79 s.", "BoltzTraP2, band interpolation and Boltzmann transport, 2 runs (12 atoms, 8 bands): 2.2 min (6,730 irreducible k-points) and 11 min (14,053 irreducible k-points) on 32 vCPUs (AMD EPYC).", "Together these used 13 vCPU-hours."]}}